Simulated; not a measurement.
{"formula": "LaZnB5O10", "space_group": "P2_1/c", "property": "band gap", "method": {"name": "HSE06, without phonons or spin–orbit coupling, but for the values that name the coupling", "program": "dft"}, "notes": ["Coordinates of k are in the reciprocal axes of the conventional cell."], "values": {"band_gap_eV": 7.18, "gap_type": "indirect", "valence_top_at": "zone-boundary point k = (0.5, 0.5, 0)", "conduction_bottom_at": "Γ", "least_direct_gap_eV": 7.22, "least_direct_gap_at": "Γ", "band_gap_with_spin_orbit_eV": 7.13}, "structure": {"cell": {"a": 8.783, "b": 7.61, "c": 12.674, "beta": 131.26}, "sites": [["La", "4e", 0.0537, 0.1842, 0.2348], ["Zn", "4e", 0.4903, 0.5877, 0.8802], ["B", "4e", 0.0957, 0.6728, 0.6103], ["B", "4e", 0.1576, 0.5945, 0.0071], ["B", "4e", 0.2683, 0.0345, 0.0521], ["B", "4e", 0.3559, 0.5832, 0.2671], ["B", "4e", 0.4888, 0.1847, 0.9156], ["O", "4e", 0.0306, 0.7202, 0.9916], ["O", "4e", 0.085, 0.108, 0.9152], ["O", "4e", 0.1207, 0.5391, 0.8915], ["O", "4e", 0.2146, 0.7195, 0.2397], ["O", "4e", 0.2281, 0.5224, 0.6433], ["O", "4e", 0.3184, 0.6253, 0.5098], ["O", "4e", 0.3221, 0.5373, 0.1384], ["O", "4e", 0.3273, 0.0805, 0.8136], ["O", "4e", 0.4389, 0.1531, 0.4328], ["O", "4e", 0.44, 0.1545, 0.1276]], "relaxed_in": "r²SCAN", "starting_structure": "a measured one from the Crystallography Open Database"}, "ground_state": {"method": "r²SCAN", "program": "dft", "energy_above_hull_meV_per_atom": 0, "band_gap_eV": 5.59, "magnetic_order": "none"}, "notes_on_the_results": {"notes": ["The gap with spin–orbit coupling is HSE06's, less the 0.05 eV that the coupling takes from the gap in r²SCAN on this structure."], "on_the_method": {"known_error": "In our tests on 19 crystals other than halides to which it gave over 6 eV, HSE06 missed the measured gap, mostly an edge of absorption, by 0.65 eV on average, and was usually too narrow."}}, "run_times": {"this_property": ["HSE06 single point with band energies (68 atoms, 12 k-points, bands at 8 k-points): 97 s on 16 vCPUs (AMD EPYC).", "r²SCAN+SOC single point with band energies (68 atoms, 3×3×3 k-mesh, with a search for the band edges over many further k-points): 75 s on 16 vCPUs (AMD EPYC).", "Together these used 46 vCPU-minutes.", "Of these, the runs added for a study of the band edges with spin–orbit coupling (methods run: r²SCAN+SOC) used 20 vCPU-minutes.", "A calculation may also rest on runs that weren't added for it."]}}